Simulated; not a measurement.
{"series": "Loss of an alkene from NHtBu in MH(NHtBu), in the gas", "what_changes": "the central atom, M", "about": "These values are gathered from the members' own records, and the series may have further members that aren't given here. A pair of members is compared in the methods that have both. The methods disagree on it if two put it in opposite orders, each by more than any stated margin, and it's otherwise too close to tell if one is within that margin. Signs are counted likewise. A percentage is null where the mean size is within the margin. Agreement between methods doesn't show that they're right.", "quantities": [{"quantity": "the reaction's enthalpy at 298 K, in kJ/mol", "methods_and_checks": ["Single points, in Gaussian bases, on PBE0-D3(BJ) structures, with shared vibrational and spin–orbit terms. CCSD(T) is in a triple-zeta basis, with MP2's correction to quadruple zeta. A member may never have been made. The check that follows covers only the members that are marked as within it. On 16 measured enthalpies of reductive elimination (of H2, CH4, SiH4 or a halogen, mostly from groups 13 and 14), ωB97M-V is off by a mean of 11 kJ/mol (3.7%), and passes the marks that were set beforehand."], "members": [{"member": "ZnH(NHtBu)", "ωB97M-V": 60.3, "PBE0-D3(BJ)": 66.8, "r²SCAN-D4": 62.3, "ωB97M(2)": 66.6, "CCSD(T)": 68.8}, {"member": "SeH(NHtBu)", "note": "ωB97M-V's barrier is 25 kJ/mol above CCSD(T)'s 275 (both electronic), so the main value is unsure.", "ωB97M-V": 74.2, "PBE0-D3(BJ)": 80.9, "r²SCAN-D4": 75.0, "ωB97M(2)": 79.0, "CCSD(T)": 76.6}, {"member": "TeH(NHtBu)", "ωB97M-V": 70.0, "PBE0-D3(BJ)": 77.2, "r²SCAN-D4": 70.1, "ωB97M(2)": 75.1, "CCSD(T)": 72.9}], "agreement": {"margin": 4.0, "all methods": {"on_each_member's_sign": {"agree": 3, "disagree": 0}, "on_each_pair's_order": {"agree": 2, "disagree": 0, "too_close_to_tell": 1}}, "PBE0-D3(BJ) against ωB97M-V": {"on_each_member's_sign": {"agree": 3, "disagree": 0}, "on_each_pair's_order": {"agree": 2, "disagree": 0, "too_close_to_tell": 1}, "mean_difference": 6.8, "mean_absolute_difference_as_percent_of_the_mean_size": 10.0, "mean_absolute_difference_in_changes_between_members_as_percent_of_their_mean_size": 5.0}, "r²SCAN-D4 against ωB97M-V": {"on_each_member's_sign": {"agree": 3, "disagree": 0}, "on_each_pair's_order": {"agree": 3, "disagree": 0}, "mean_difference": 0.967, "mean_absolute_difference_as_percent_of_the_mean_size": 1.4, "mean_absolute_difference_in_changes_between_members_as_percent_of_their_mean_size": 13.7}, "ωB97M(2) against ωB97M-V": {"on_each_member's_sign": {"agree": 3, "disagree": 0}, "on_each_pair's_order": {"agree": 2, "disagree": 0, "too_close_to_tell": 1}, "mean_difference": 5.4, "mean_absolute_difference_as_percent_of_the_mean_size": 7.9, "mean_absolute_difference_in_changes_between_members_as_percent_of_their_mean_size": 10.8}, "CCSD(T) against ωB97M-V": {"on_each_member's_sign": {"agree": 3, "disagree": 0}, "on_each_pair's_order": {"agree": 2, "disagree": 0, "too_close_to_tell": 1}, "mean_difference": 4.6, "mean_absolute_difference_as_percent_of_the_mean_size": 6.7, "mean_absolute_difference_in_changes_between_members_as_percent_of_their_mean_size": 43.9}}}, {"quantity": "the saddle point's enthalpy over the separate reactants at 298 K, in kJ/mol", "methods_and_checks": ["Single points, in Gaussian bases, on PBE0-D3(BJ) structures, with shared vibrational and spin–orbit terms. CCSD(T) is in a triple-zeta basis, with MP2's correction to quadruple zeta. A member may never have been made. The check that follows covers only the members that are marked as within it. A check on 9 measured activation energies (of β-hydride elimination from alkyls of B, Al and Ga, and of the decay of SiH4, Si2H6 and GeH4) missed its marks, as only 5 gave a saddle in PBE0. With ωB97M-V added for such saddles, 9 of the same cases give one, and ωB97M-V is off by a mean of 10 kJ/mol (6.3%), and most on Si2H6, whose saddle lies under its products. Its changes between like molecules are 83% off, and too few are clear for a verdict."], "members": [{"member": "ZnH(NHtBu)", "ωB97M-V": 273.3, "PBE0-D3(BJ)": 261.7, "r²SCAN-D4": 258.6, "ωB97M(2)": 277.7, "CCSD(T)": 273.9}, {"member": "SeH(NHtBu)", "note": "ωB97M-V's barrier is 25 kJ/mol above CCSD(T)'s 275 (both electronic), so the main value is unsure.", "ωB97M-V": 284.8, "PBE0-D3(BJ)": 250.5, "r²SCAN-D4": 226.1, "ωB97M(2)": 276.9, "CCSD(T)": 259.8}], "agreement": {"margin": 4.0, "all methods": {"on_each_member's_sign": {"agree": 2, "disagree": 0}, "on_each_pair's_order": {"agree": 0, "disagree": 1}}, "PBE0-D3(BJ) against ωB97M-V": {"on_each_member's_sign": {"agree": 2, "disagree": 0}, "on_each_pair's_order": {"agree": 0, "disagree": 1}, "mean_difference": -23.0, "mean_absolute_difference_as_percent_of_the_mean_size": 8.2, "mean_absolute_difference_in_changes_between_members_as_percent_of_their_mean_size": 197.4}, "r²SCAN-D4 against ωB97M-V": {"on_each_member's_sign": {"agree": 2, "disagree": 0}, "on_each_pair's_order": {"agree": 0, "disagree": 1}, "mean_difference": -36.7, "mean_absolute_difference_as_percent_of_the_mean_size": 13.2, "mean_absolute_difference_in_changes_between_members_as_percent_of_their_mean_size": 382.6}, "ωB97M(2) against ωB97M-V": {"on_each_member's_sign": {"agree": 2, "disagree": 0}, "on_each_pair's_order": {"agree": 0, "disagree": 0, "too_close_to_tell": 1}, "mean_difference": -1.75, "mean_absolute_difference_as_percent_of_the_mean_size": 2.2, "mean_absolute_difference_in_changes_between_members_as_percent_of_their_mean_size": 107.0}, "CCSD(T) against ωB97M-V": {"on_each_member's_sign": {"agree": 2, "disagree": 0}, "on_each_pair's_order": {"agree": 0, "disagree": 1}, "mean_difference": -12.2, "mean_absolute_difference_as_percent_of_the_mean_size": 4.6, "mean_absolute_difference_in_changes_between_members_as_percent_of_their_mean_size": 222.6}}}]}